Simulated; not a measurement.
{"formula": "Pr4(SeO3)2(SeO4)F6", "space_group": "C2/c", "property": "Bader charges", "method": {"name": "r²SCAN, with Bader's analysis of the density", "program": "our DFT code", "known_error": "In our tests on ten compounds of lanthanides with 4f in the core, our DFT code's charge on the lanthanide was 0.03 to 0.08 e higher than VASP's, and no other element's differed by more."}, "notes": ["Sites are numbered by element in the order of the structure's list, and are given only where an element's atoms differ by 0.05 e or more.", "A Bader charge is not an oxidation state: in a salt it's usually smaller, and in an alloy it also counts how the atoms share the space.", "Our own script averages the atoms' charges, and gives any maximum of the density on a bond between two like atoms of a non-metal or metalloid to those atoms.", "The remaining notes are on the crystal's structure and ground state.", "Pr is calculated as trivalent, with its 4f electrons held in the core, so their moment and levels are left out. Its PAW file is pslibrary's, regenerated with an added f projector that was set by agreement with VASP.", "Pr's filled 4f level can really lie above the anions' bands, and narrow the gap greatly.", "The gap in r²SCAN is usually too narrow, unless a real 4f level lies inside it."], "values": {"mean_charges_e": {"Pr": 2.41, "Se": 2.39, "O": -1.19, "F": -0.82}, "charges_of_unlike_sites_e": {"Se1": 2.95, "Se2": 2.11, "O1": -1.12, "O2": -1.18, "O3": -1.2, "O4": -1.22, "O5": -1.22}, "mean_basin_volumes_Å3": {"Pr": 16.1, "Se": 14.5, "O": 15.0, "F": 12.0}}, "structure": {"cell": {"a": 22.363, "b": 7.135, "c": 8.403, "beta": 99.64}, "sites": [["Pr", "8f", 0.1295, 0.0823, 0.0276], ["Pr", "8f", 0.2126, 0.4326, 0.6676], ["Se", "4e", 0, 0.8944, 0.25], ["Se", "8f", 0.0929, 0.4245, 0.3588], ["O", "8f", 0.0203, 0.224, 0.9176], ["O", "8f", 0.0607, 0.0241, 0.2412], ["O", "8f", 0.1182, 0.3582, 0.1893], ["O", "8f", 0.1263, 0.2684, 0.5024], ["O", "8f", 0.1445, 0.3945, 0.8961], ["F", "8f", 0.1789, 0.0321, 0.7961], ["F", "8f", 0.2242, 0.2403, 0.1294], ["F", "8f", 0.2445, 0.1048, 0.5812]], "relaxed_in": "r²SCAN", "starting_structure": "a measured one from the Crystallography Open Database"}, "ground_state": {"method": "r²SCAN", "program": "our DFT code", "energy_above_hull_meV_per_atom": 0, "magnetic_order_without_4f_moments": "none"}, "run_times": {"this_property": ["Our DFT code, r²SCAN single point with Bader charges (46 atoms, 64 k-points): 48 s on 16 vCPUs (AMD EPYC)."]}}